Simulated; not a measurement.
{"formula": "NiPt8", "space_group": "I4/mmm", "property": "electric field gradients and quadrupole couplings", "method": {"name": "r²SCAN", "program": "dft", "known_error": "In our tests on 74 crystals, none a known magnet or with a U, 83 quadrupole couplings lay typically 10% from the measured ones, but small ones can be far off, and in four salts with nearly degenerate d orbitals Fe's Mössbauer splittings were mostly 1.6 to 3 times too large."}, "notes": ["Spin–orbit coupling is left out, which can move the gradients at and beside Pt. In our tests it moved some heavy elements' by next to nothing, and Bi's in Bi₂Se₃ by over half.", "The gradients are those of the magnetic state, whose order, uneven filling of the orbitals or slight distortion can give a site a gradient or an asymmetry that the structure's symmetry forbids.", "The remaining notes are on the crystal's structure and ground state.", "r²SCAN can give a metal moments that are too large, or that the real one lacks, and can choose the wrong order."], "caution": "Some of these results are doubtful; see the notes after them.", "values": {"sites": null}, "structure": {"cell": {"a": 8.294, "c": 3.903}, "sites": [["Ni", "2a", 0, 0, 0], ["Pt", "8h", 0.3374, 0.3374, 0], ["Pt", "8i", 0.3289, 0, 0]], "relaxed_in": "r²SCAN", "starting_structure": "a calculated one from the Open Quantum Materials Database"}, "ground_state": {"method": "r²SCAN", "program": "dft", "energy_above_hull_meV_per_atom": 0, "magnetic_order": "ferromagnetic", "kind_of_order_is_decided_in_this_method": false}, "notes_on_the_results": {"notes": ["The gradients are for atoms at rest. Vzz is the tensor's principal value of largest size, in 10²¹ V/m², and η its asymmetry. A site's number counts its element's sites in the structure's order. None is given as a value, since a gradient at Pt didn't settle.", "The gradient at Pt1 didn't settle, since its Vzz of about +0.86 changes by 0.52 on a coarser mesh of k-points.", "At Pt2, Vzz = +1.21 to +1.30 towards a neighbouring Pt and η = 0.05 to 0.13. A coarser mesh of k-points changes it by 18%.", "Vzz at other sites: Ni −2.23. Vzz at Ni is unsure, since it changes much with the k-points.", "At another element's site that isn't called unsure, a coarser mesh of k-points may change the gradient by up to a quarter, or by 0.04 × 10²¹ V/m² where it is small.", "The remaining notes are on the crystal's structure and ground state.", "A distortion to a lower symmetry strains the crystal by up to 0.4%, which is averaged out in the structure that is given.", "Spin–orbit coupling takes the ground state's density of states at the Fermi level from 1.03 to 1.39 per eV per atom. So large a change may come from a sharp peak, and is then unreliable."]}, "run_times": {"this_property": ["r²SCAN single point with electric field gradients (18 atoms, 784 k-points, spin-polarised, 800 eV cutoff): 6.2 min on 32 vCPUs (AMD EPYC).", "r²SCAN single point with electric field gradients (18 atoms, 324 k-points, spin-polarised, 800 eV cutoff): 5.1 min on 16 vCPUs (AMD EPYC).", "r²SCAN single point (18 atoms, 324 k-points, spin-polarised): 2.4 min on 16 vCPUs (AMD EPYC).", "Together these used 5.3 vCPU-hours."]}}